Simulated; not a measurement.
{"formula": "V4FeNi15", "space_group": "P4/mmm", "property": "plasma frequency and Fermi velocity", "method": {"name": "r²SCAN", "program": "The DFT code and BoltzTraP2 26.3.1", "known_error": "In our tests on 28 metals, its plasma frequencies missed the measured ones by 13% in the median and were mostly too high, most of all in the magnets Fe and FeSn, at 1.7 and 2.6 times the measured."}, "notes": ["BoltzTraP2 interpolated the bands from 4300 irreducible k-points. The sums over the Fermi surface are at 300 K, without spin–orbit coupling. The plasma frequency is Drude's, unscreened. All electrons are taken to have one mean free path λ, which isn't calculated. Correlations that make electrons heavier are left out.", "These are the figures of the magnetic order that is given, and can change much with that order.", "The remaining notes are on the crystal's structure and ground state.", "r²SCAN puts the magnetic metals Cr, Fe and Co too low in energy beside many of their compounds, so one that has been made can seem unstable, most of all where that element is among its competing phases.", "r²SCAN can give a metal moments that are too large, or that the real one lacks, and can choose the wrong order."], "values": {"plasma_frequency_eV": 2.62, "rms_fermi_velocity_1e5_m_per_s": 1.85, "resistivity_times_mean_free_path_1e-16_ohm_m2": 17.4, "lowest_plasma_frequency_eV": 1.8, "highest_plasma_frequency_eV": 2.95, "resistivity_times_mean_free_path_along_best_axis_1e-16_ohm_m2": 13.1, "resistivity_times_mean_free_path_along_worst_axis_1e-16_ohm_m2": 49.5, "spin_polarisation_of_current_percent": 26}, "structure": {"cell": {"a": 3.519, "c": 17.66}, "sites": [["V", "2g", 0, 0, 0.1978], ["V", "2g", 0, 0, 0.4001], ["Fe", "1a", 0, 0, 0], ["Ni", "1c", 0.5, 0.5, 0], ["Ni", "2e", 0, 0.5, 0.5], ["Ni", "2h", 0.5, 0.5, 0.2001], ["Ni", "2h", 0.5, 0.5, 0.3993], ["Ni", "4i", 0, 0.5, 0.1001], ["Ni", "4i", 0, 0.5, 0.2991]], "relaxed_in": "r²SCAN", "starting_structure": "a calculated one from the Alexandria database"}, "ground_state": {"method": "r²SCAN", "program": "dft", "energy_above_hull_meV_per_atom": 55, "magnetic_order": "ferromagnetic"}, "notes_on_the_results": {"notes": ["The plasma frequency is 2.95 eV in the ab plane and 1.80 along c, with a root mean square of 2.62.", "The resistivity times λ is 13.1 × 10⁻¹⁶ Ω m² in the ab plane and 49.5 along c, with a harmonic mean of 17.4.", "The mean plasma frequency is 2.08 eV for the majority spin and 1.60 eV for the minority spin, which add in squares. In these sums the two spins have 0.75 and 0.09 states per eV and atom, with root-mean-square velocities of 1.55 and 3.47 × 10⁵ m/s. With one relaxation time, the current's spin polarisation is 26%, in favour of the majority spin."]}, "run_times": {"this_property": ["r²SCAN single point with band energies, 45 runs (20 atoms, 968 k-points, spin-polarised): from 51 s (bands at 200 k-points) to 3.4 min (bands at 215 k-points) on 16 vCPUs, summing to 89 min.", "BoltzTraP2, band interpolation and Boltzmann transport, 5 runs (20 atoms, 38 bands): from 6 s (56 irreducible k-points) to 55 s (1,600 irreducible k-points) on 4 vCPUs (AMD EPYC), summing to 1.7 min.", "BoltzTraP2, band interpolation and Boltzmann transport (20 atoms, 38 bands, 4,300 irreducible k-points): 2.0 min on 32 vCPUs (AMD EPYC).", "Together these used 25 vCPU-hours."]}}